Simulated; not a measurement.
{"formula": "MoRu6Ga5", "space_group": "Immm", "property": "relaxed structure and formation energy", "method": {"name": "r²SCAN", "program": "dft", "known_error": "On alloys and other crystals with few anions or none in our tests, it missed measured formation enthalpies by 0.05 eV per atom and volumes by 1.5% on average. Its competing phases and elements may have used any of our builds. Put on one zero, their energies agreed within 0.13 meV per atom in nine of ten, but about one magnetic run in fifty ended in another state."}, "notes": ["A learned potential took the relaxation's first steps, and DFT finished it. No distortion of lower symmetry was looked for, except any that an order of spins or orbitals brings, so the crystal may be unstable against one.", "The hull is built from a list of measured and predicted phases of these elements, in the same method. Most of those were relaxed by a learned potential and then loosely by DFT, which in a few left the potential's cell as it was.", "In our tests the cohesive energies of 22 transition metals missed by 0.4 eV per atom on average, and a compound carries its elements' errors in proportion.", "The states at the Fermi level are averaged over about 0.1 eV.", "A label such as Ru1 counts that element's sites, in the structure's order.", "The formation energy is relative to bcc Mo, hcp Ru and α-Ga.", "Our list of phases has no other structure of this formula, so none was compared."], "values": {"formation_energy_eV_per_atom": -0.346, "energy_above_hull_meV_per_atom": 0, "cohesive_energy_eV_per_atom": 5.15, "band_gap_eV": 0.0, "states_at_fermi_level_per_eV_per_atom": 0.3, "unenhanced_sommerfeld_coefficient_mJ_per_K2_per_mol_of_atoms": 0.71, "density_g_per_cm3": 10.63, "volume_Å3_per_atom": 13.68, "magnetic_order": "none", "dimensions_of_bonding": 3, "is_polar": false, "nearest_neighbours_Å": {"Ru–Ga": 2.58, "Mo–Ru": 2.62}, "neighbours": {"Mo": "8 Ru (4 at 2.62 and 4 at 2.63 Å) and 6 Ga (4 at 2.97 and 2 at 3.01 Å)", "Ru1": "6 Ga (2 at 2.58, 2 at 2.59 and 2 at 2.61 Å), 2 Mo at 2.63 Å and 6 Ru (1 at 2.95, 4 at 3.02 and 1 at 3.07 Å)", "Ru2": "7 Ga at 2.59 to 2.64 Å, 1 Mo at 2.62 Å and 6 Ru at 2.98 to 3.04 Å", "Ga1": "8 Ru (4 at 2.59 and 4 at 2.61 Å), 2 Mo at 3.01 Å and 4 Ga at 3.03 Å", "Ga2": "8 Ru (2 at 2.59, 4 at 2.60 and 2 at 2.61 Å) and 6 Ga (2 at 3.01, 2 at 3.03 and 2 at 3.04 Å)", "Ga3": "8 Ru (2 at 2.58, 4 at 2.62 and 2 at 2.64 Å), 2 Mo at 2.97 Å and 4 Ga (2 at 3.01 and 2 at 3.04 Å)"}, "lowest_mixture_of_other_formulas": [{"formula": "MoRu4Ga3", "space_group": "I4/mmm", "share_of_atoms": 0.667, "formation_energy_eV_per_atom": -0.337, "structure_is_from": "Alexandria"}, {"formula": "RuGa2", "space_group": "Fddd", "share_of_atoms": 0.25, "formation_energy_eV_per_atom": -0.439, "structure_is_from": "the Materials Project"}, {"formula": "Ru", "share_of_atoms": 0.083}], "energy_above_that_mixture_meV_per_atom": -12}, "structure": {"cell": {"a": 4.272, "b": 6.019, "c": 12.767}, "sites": [["Mo", "2a", 0, 0, 0], ["Ru", "4h", 0, 0.2448, 0.5], ["Ru", "8l", 0, 0.2527, 0.1675], ["Ga", "2d", 0.5, 0, 0.5], ["Ga", "4i", 0, 0, 0.3313], ["Ga", "4j", 0.5, 0, 0.1621]], "relaxed_in": "r²SCAN", "before_relaxation": {"source": "a calculated one from the Alexandria database", "space_group": "Immm", "cell": {"a": 4.312, "b": 6.091, "c": 12.874}, "sites": [["Mo", "2a", 0, 0, 0], ["Ru", "4h", 0, 0.2439, 0.5], ["Ru", "8l", 0, 0.2537, 0.1674], ["Ga", "2d", 0.5, 0, 0.5], ["Ga", "4i", 0, 0, 0.3308], ["Ga", "4j", 0.5, 0, 0.1615]]}}, "notes_on_the_results": {"notes": ["The relaxed crystal is itself among the listed phases, one from Alexandria.", "No lower state came from starting with parallel spins."]}, "run_times": {"relaxation_and_ground_state": ["The learned potential PET-MAD, first guess at the structure, which DFT may not use (12 atoms): 11 s on 4 vCPUs (AMD EPYC).", "r²SCAN single point, 5 runs (12 atoms): from 13 s (192 k-points, light settings) to 34 s (540 k-points) on 4 vCPUs (AMD EPYC), summing to 1.8 min.", "r²SCAN relaxation (12 atoms, 240 k-points, 5 steps): 10 s on 16 vCPUs (AMD EPYC).", "r²SCAN single point with band energies (12 atoms, 243 k-points, bands at 210 k-points): 13 s on 16 vCPUs (AMD EPYC).", "Together these used 14 vCPU-minutes."]}}